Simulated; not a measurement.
{"formula": "Sr2Au2Ga", "space_group": "C2/m", "property": "plasma frequency and Fermi velocity", "method": {"name": "r²SCAN", "program": "The DFT code and BoltzTraP2 26.3.1", "known_error": "In our tests on 28 metals, its plasma frequencies missed the measured ones by 13% in the median and were mostly too high, most of all in the magnets Fe and FeSn, at 1.7 and 2.6 times the measured."}, "notes": ["BoltzTraP2 interpolated the bands from 1713 irreducible k-points. The sums over the Fermi surface are at 300 K, without spin–orbit coupling. The plasma frequency is Drude's, unscreened. All electrons are taken to have one mean free path λ, which isn't calculated. Correlations that make electrons heavier are left out."], "structure": {"cell": {"a": 11.487, "b": 4.566, "c": 11.374, "beta": 117.83}, "sites": [["Sr", "4i", 0.006, 0, 0.338], ["Sr", "4i", 0.1901, 0, 0.1124], ["Au", "4i", 0.3433, 0, 0.4331], ["Au", "4i", 0.4876, 0, 0.1218], ["Ga", "4i", 0.2777, 0, 0.6392]], "relaxed_in": "r²SCAN", "starting_structure": "a calculated one from the Alexandria database"}, "values": {"plasma_frequency_eV": 2.93, "rms_fermi_velocity_1e5_m_per_s": 3.64, "resistivity_times_mean_free_path_1e-16_ohm_m2": 24.0, "lowest_plasma_frequency_eV": 2.23, "highest_plasma_frequency_eV": 3.36, "resistivity_times_mean_free_path_along_best_axis_1e-16_ohm_m2": 18.8, "resistivity_times_mean_free_path_along_worst_axis_1e-16_ohm_m2": 38.0}, "ground_state": {"method": "r²SCAN", "program": "dft", "energy_above_hull_meV_per_atom": 44, "magnetic_order": "none"}, "notes_on_the_results": {"notes": ["The plasma frequency is 3.36 eV along b, 3.08 at 11° from [101] and 2.23 at 11° from [10−1], with a root mean square of 2.93. On their own k-mesh, these sums have 0.65 states per eV and atom at the Fermi level.", "The resistivity times λ is 18.8 × 10⁻¹⁶ Ω m² along b, 21.9 at 5° from [101] and 38.0 at 4° from [10−1], with a harmonic mean of 24.0."]}, "run_times": {"this_property": ["r²SCAN single point with band energies, 8 runs (10 atoms, 200 k-points): from 13 s (bands at 86 k-points) to 31 s (bands at 857 k-points) on 16 vCPUs (AMD EPYC), summing to 3.3 min.", "BoltzTraP2, band interpolation and Boltzmann transport, 4 runs (10 atoms, 7 bands): from 4 s (86 irreducible k-points) to 18 s (1,713 irreducible k-points) on 4 vCPUs (AMD EPYC), summing to 31 s.", "Together these used 55 vCPU-minutes."]}}